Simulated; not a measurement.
{"formula": "VFeSi", "space_group": "Amm2", "property": "Bader charges", "method": {"name": "r²SCAN, with Bader's analysis of the density", "program": "our DFT code", "known_error": "In our tests on over 100 crystals, our DFT code's and VASP's mean charges of an element differed by 0.01 e in the median, and by about 0.3 e at most, in perchlorates, where our DFT code's match a calculation with all the electrons."}, "notes": ["Sites are numbered by element in the order of the structure's list, and are given only where an element's atoms differ by 0.05 e or more.", "A Bader charge is not an oxidation state: in a salt it's usually smaller, and in an alloy it also counts how the atoms share the space.", "Our own script averages the atoms' charges, and gives any maximum of the density on a bond between two like atoms of a non-metal or metalloid to those atoms.", "Electrons between the atoms, as in an electride, count as an atom's unless the density has a maximum there.", "The remaining notes are on the crystal's structure and ground state.", "r²SCAN puts the magnetic metals Cr, Fe and Co too low in energy beside many of their compounds, so one that has been made can seem unstable, most of all where that element is among its competing phases.", "r²SCAN can give a metal moments that are too large, or that the real one lacks, and can choose the wrong order."], "caution": "The crystal's structure or ground state is in some doubt; see the notes after the results.", "structure": {"cell": {"a": 3.245, "b": 10.84, "c": 6.263}, "sites": [["V", "2a", 0, 0, 0], ["V", "4d", 0, 0.2026, 0.3899], ["Fe", "2b", 0.5, 0, 0.3374], ["Fe", "4e", 0.5, 0.1315, 0.7185], ["Si", "2a", 0, 0, 0.5948], ["Si", "4e", 0.5, 0.165, 0.0912]], "relaxed_in": "r²SCAN", "starting_structure": "a calculated one from the Alexandria database"}, "values": {"mean_charges_e": {"V": 1.03, "Fe": -0.24, "Si": -0.79}, "charges_of_unlike_sites_e": {"Si1": -0.5, "Si2": -0.94}, "mean_basin_volumes_Å3": {"V": 10.0, "Fe": 12.1, "Si": 14.6}}, "ground_state": {"method": "r²SCAN", "program": "our DFT code", "energy_above_hull_meV_per_atom": 16, "magnetic_order": "antiferromagnetic"}, "notes_on_the_results": {"notes": ["The remaining notes are on the crystal's structure and ground state.", "The crystal's structure is within 0.1 Å of space group P-62m.", "The crystal's relaxation began in space group Ima2 with 18 atoms in the primitive cell, and ended within 0.03 Å of the higher symmetry of space group Amm2.", "Learned potentials relaxed some other structures of this formula and put them higher, and DFT didn't calculate them, so one may still be lower."]}, "run_times": {"this_property": ["Our DFT code, r²SCAN single point with Bader charges (36 atoms, 192 k-points, spin-polarised): 3.8 min on 16 vCPUs (AMD EPYC)."]}}